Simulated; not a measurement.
{"formula": "Fr2NaCoH6", "space_group": "P-3m1", "property": "band gap", "method": {"name": "HSE06, without phonons or spin–orbit coupling, but for the values that name the coupling", "program": "dft", "known_error": "In our tests on eight compounds of Cr, Fe, Co or Ni without moments, HSE06's gap was always wider than the measured one, by 0.5 to 2.3 eV, about as much as it lay above plain r²SCAN's."}, "notes": ["If this gap lies between the filled and the empty d levels of Co, HSE06 may overstate it, since in pyrite it sets such levels over 1 eV farther apart than GW does (Zhang and Jiang, 2021, Front. Chem. 9, 747972).", "The change that spin–orbit coupling makes to the gap is from HSE06 made self-consistent with it.", "The remaining notes are on the crystal's structure and ground state.", "Nearly all the compounds of Fr from which the hull is built are copies of like elements' compounds, so a missing competing phase is likelier than usual."], "structure": {"cell": {"a": 6.308, "c": 5.397}, "sites": [["Fr", "2d", "1/3", "2/3", 0.2793], ["Na", "1a", 0, 0, 0], ["Co", "1b", 0, 0, 0.5], ["H", "6i", 0.1189, 0.8811, 0.6624]], "relaxed_in": "r²SCAN", "starting_structure": "a guess, made by putting other elements into another crystal's structure, with its cell estimated from like compounds, by learned potentials and a fit to DFT's volumes"}, "values": {"band_gap_eV": 3.9, "gap_type": "direct", "valence_top_at": "Γ", "conduction_bottom_at": "Γ", "least_direct_gap_eV": 3.9, "band_gap_with_spin_orbit_eV": 3.84, "gap_type_with_spin_orbit": "indirect, but nearly direct", "least_direct_gap_with_spin_orbit_eV": 3.85}, "ground_state": {"method": "r²SCAN", "program": "dft", "energy_above_hull_meV_per_atom": 0, "band_gap_eV": 2.26, "band_gap_with_spin_orbit_eV": 2.22, "magnetic_order": "none"}, "notes_on_the_results": {"notes": ["The valence bands are as high at A, to within 0.01 eV."]}, "run_times": {"this_property": ["HSE06 single point with band energies, 2 runs (10 atoms): 11 s (3×3×3 k-mesh, bands at 1 k-point) and 20 s (80 k-points, bands at 4 k-points) on 16 vCPUs (Intel Xeon).", "HSE06+SOC single point with band energies (10 atoms, 3×3×3 k-mesh, bands at 1 k-point): 2.9 min on 32 vCPUs (Intel Xeon).", "Together these used 1.7 vCPU-hours."]}}